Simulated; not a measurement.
{"material": "Y₂C on Si(111)", "family": "metallic compounds on silicon and germanium", "design": {"semiconductor": "Si", "face": "(111)", "contact": "Y2C"}, "name": "Y₂C on Si(111)", "semiconductor": "Si", "semiconductor_face": "(111)", "contact": "Y2C", "contact_structure": "relaxed from COD 1531888", "contact_space_group": "R-3m", "spin": "none, so any magnetic order is left out", "terminating_element": null, "segregated_element": null, "method": "Periodic cells of alternating semiconductor and contact, each with two interfaces and its own orientation of the contact, which takes the strain. The learned potential PET-MAD chose each cell's endings and arrangement. Our DFT code then relaxed all but the semiconductor's middle in r²SCAN (PAW, 480 eV). A barrier joins r²SCAN's Fermi level to the bulk's HSE06 band edges through the electrostatic potential in that middle, with spin–orbit coupling in the valence edge. It and the interface energy are means of the cell's two interfaces. The interface energy is against the bulk semiconductor and the strained contact, whose strain energy is the learned potential's, at the chemical potentials given, which are in the middle of any range that is left free, and against the pure element for any added atoms. That with no reservoir has each cell at the potentials that favour it least, of those that the two crystals allow. A relaxation has settled once its forces are under 0.12 eV/Å and the next step promises under 0.03 eV, or once they are under 0.35 eV/Å and two steps have gained under 0.03 eV.", "check_against_measurements": {"summary": "This method failed its comparison with measurements on such contacts. Against published barriers of 12 compound contacts on Si and Ge, half of them sputtered nitrides and most with one reading, it was 0.30 eV off (root mean square). The difference between two contacts was 0.36 eV off, which is worse than the 0.26 eV of predicting none, and had the right sign in only 7 of 18 pairs that differ by 0.2 eV or more. Three of the nitrides, including the worst miss, had an amorphous layer at the interface, which the calculation lacks, but it fails without them too. SiGe and interface energies are unchecked. So these values are this method's, and aren't known to be a real contact's.", "properties": {}}, "notes": ["every interface is clean and at 0 K; the search lets the outer 3 to 4 Å of each crystal mix, which for a reactive metal can take up most or all of the contact, as that may be only 11 Å thick", "the search is short and can miss the lowest arrangement, and the barriers have no image lowering or band bending", "the k-mesh is shifted to leave out the zone's centre, so states at a band's very edge aren't sampled; a negative barrier means that the Fermi level lies in the band, and its size is rough", "VASP supplied the band edges' small steps from the k-mesh to the true extrema, and the spin–orbit shift"], "caution": "Some of these results are doubtful; see the notes after them.", "electron_barrier_eV": 0.32, "hole_barrier_eV": 0.8, "hse06_band_gap_eV": 1.12, "interface_energy_J_per_m2": -0.7, "interface_energy_with_no_reservoir_J_per_m2": -0.56, "values_are": "means over the cells", "cells_without_a_result": 0, "barrier_standard_error_eV": 0.1, "barrier_standard_error_is": "from these cells' scatter", "chemical_potentials_against_the_elements_eV": {"Si": 0.0, "Y": -0.35, "C": -0.71}, "cells": [{"contact_face": "(0001)", "contact_strains_percent": [6.3, 6.3], "area_angstrom2": 38.4, "formula": "C9Si47Y20", "electron_barrier_eV": 0.4, "hole_barrier_eV": 0.71, "interface_energy_J_per_m2": -1.03, "rough_electron_barriers_at_the_semiconductors_upper_and_lower_faces_from_the_field_in_its_middle_eV": [0.31, 0.5], "k_mesh": [6, 6, 1], "largest_force_eV_per_angstrom": 0.141, "relaxation_settled": true, "thickest_mixed_layer_angstrom": 2.3, "contact_atoms": 29, "contact_atoms_over_3.6_angstrom_from_the_semiconductors": 21, "structure_from_the_learned_potential": {"lattice_angstrom": [[0.0, 6.662, 0.0], [-5.77, -3.331, 0.0], [0.004, -2.278, 42.474]], "species": ["Y", "Y", "Y", "C", "C", "C", "Y", "Y", "Y", "Si", "Si", "Si", "Si", "Si", "Y", "Y", "Si", "Si", "Si", "Si", "Si", "Si", "Si", "Si", "Si", "Si", "Si", "Si", "Si", "Si", "Si", "Si", "Si", "Si", "Si", "Si", "Si", "Si", "Si", "Si", "Si", "Si", "Si", "Si", "Si", "Si", "Si", "Si", "Si", "Si", "Si", "Si", "Si", "Si", "Si", "Si", "Si", "Si", "Y", "Y", "Y", "C", "C", "C", "Y", "Y", "Y", "Y", "Y", "Y", "C", "C", "C", "Y", "Y", "Y"], "cartesian_positions_angstrom": [[-3.846, 0.051, -17.078], [0.002, 0.051, -17.078], [-1.921, 3.379, -17.063], [-1.923, 1.151, -16.011], [-3.84, -2.168, -15.992], [-0.004, 4.495, -15.993], [-3.878, 2.268, -14.485], [-1.923, -1.032, -14.487], [-5.733, -1.066, -14.483], [-3.815, 0.054, -12.408], [-0.032, 0.052, -12.405], [-1.922, 1.495, -12.302], [-3.633, 4.36, -12.221], [-0.212, 4.356, -12.224], [-3.908, 2.198, -10.252], [-5.707, -1.132, -10.249], [-1.921, 3.349, -8.328], [-3.82, -0.012, -8.283], [-0.021, 6.649, -8.285], [-5.758, 1.095, -7.467], [-1.919, 1.135, -7.463], [-3.854, 4.425, -7.466], [-1.923, 1.11, -5.104], [-3.846, -2.221, -5.104], [0.0, 4.442, -5.104], [0.0, 2.221, -4.318], [-1.923, -1.11, -4.318], [-3.846, 2.221, -4.318], [0.0, 2.221, -1.963], [-1.923, -1.11, -1.963], [-3.846, 2.221, -1.963], [-3.846, 0.0, -1.178], [0.0, 6.662, -1.178], [-1.923, 3.331, -1.178], [-3.846, 0.0, 1.178], [0.0, 6.662, 1.178], [-1.923, 3.331, 1.178], [-1.923, 1.11, 1.963], [-3.846, -2.221, 1.963], [0.0, 4.442, 1.963], [-1.923, 1.11, 4.318], [-3.846, -2.221, 4.318], [0.0, 4.442, 4.318], [0.0, 2.221, 5.104], [-1.923, -1.11, 5.104], [-3.846, 2.221, 5.104], [-3.854, 2.219, 7.463], [-1.931, 5.55, 7.463], [-5.778, -1.112, 7.463], [-3.854, -0.002, 8.232], [-5.778, 3.329, 8.232], [-1.931, 3.329, 8.232], [-0.012, -0.002, 10.592], [-3.858, -0.002, 10.592], [-1.935, 3.329, 10.592], [-3.859, -2.224, 11.394], [-1.936, 1.107, 11.394], [-0.013, 4.438, 11.394], [-0.014, 2.212, 13.476], [-1.938, 5.543, 13.475], [-3.861, 2.212, 13.476], [-0.015, 6.655, 14.869], [-3.861, -0.007, 14.869], [-1.938, 3.324, 14.869], [-1.936, 1.102, 16.062], [-0.013, 4.433, 16.062], [-3.86, 4.433, 16.062], [-1.928, 3.322, 19.535], [-3.851, -0.01, 19.535], [-5.775, 3.321, 19.535], [-3.853, 4.434, 20.841], [-0.008, 4.434, 20.842], [-1.931, 1.101, 20.84], [-5.775, -1.12, 22.094], [-1.929, 5.542, 22.096], [-3.852, 2.211, 22.094]]}, "structure_relaxed_in_r2scan": {"lattice_angstrom": [[0.0, 6.662, 0.0], [-5.77, -3.331, 0.0], [0.059, -2.291, 42.696]], "species": ["Y", "Y", "Y", "C", "C", "C", "Y", "Y", "Y", "Si", "Si", "Si", "Si", "Si", "Y", "Y", "Si", "Si", "Si", "Si", "Si", "Si", "Si", "Si", "Si", "Si", "Si", "Si", "Si", "Si", "Si", "Si", "Si", "Si", "Si", "Si", "Si", "Si", "Si", "Si", "Si", "Si", "Si", "Si", "Si", "Si", "Si", "Si", "Si", "Si", "Si", "Si", "Si", "Si", "Si", "Si", "Si", "Si", "Y", "Y", "Y", "C", "C", "C", "Y", "Y", "Y", "Y", "Y", "Y", "C", "C", "C", "Y", "Y", "Y"], "cartesian_positions_angstrom": [[-3.878, 0.062, -17.084], [-0.012, 0.076, -17.085], [-1.942, 3.392, -17.097], [-1.948, 1.182, -15.961], [-3.83, -2.168, -15.931], [-0.045, 4.508, -15.926], [-3.89, 2.269, -14.482], [-1.948, -0.998, -14.508], [-5.762, -1.052, -14.458], [-3.87, 0.063, -12.474], [-0.022, 0.065, -12.468], [-1.935, 1.335, -12.252], [-3.748, 4.445, -12.1], [-0.138, 4.417, -12.172], [-3.904, 2.192, -10.202], [-5.73, -1.152, -10.209], [-1.931, 3.38, -8.344], [-3.82, -0.016, -8.288], [-0.047, 6.642, -8.28], [-5.748, 1.088, -7.459], [-1.929, 1.152, -7.462], [-3.873, 4.424, -7.46], [-1.923, 1.11, -5.104], [-3.846, -2.221, -5.104], [0.0, 4.442, -5.104], [0.0, 2.221, -4.318], [-1.923, -1.11, -4.318], [-3.846, 2.221, -4.318], [0.0, 2.221, -1.963], [-1.923, -1.11, -1.963], [-3.846, 2.221, -1.963], [-3.846, 0.0, -1.178], [0.0, 6.662, -1.178], [-1.923, 3.331, -1.178], [-3.846, 0.0, 1.178], [0.0, 6.662, 1.178], [-1.923, 3.331, 1.178], [-1.923, 1.11, 1.963], [-3.846, -2.221, 1.963], [0.0, 4.442, 1.963], [-1.923, 1.11, 4.318], [-3.846, -2.221, 4.318], [0.0, 4.442, 4.318], [0.0, 2.221, 5.104], [-1.923, -1.11, 5.104], [-3.846, 2.221, 5.104], [-3.85, 2.223, 7.463], [-1.927, 5.554, 7.463], [-5.774, -1.108, 7.463], [-3.844, -0.002, 8.245], [-5.768, 3.33, 8.245], [-1.921, 3.33, 8.245], [-0.003, 0.0, 10.605], [-3.849, 0.0, 10.605], [-1.926, 3.331, 10.605], [-3.842, -2.225, 11.464], [-1.918, 1.106, 11.464], [0.005, 4.438, 11.464], [-0.016, 2.227, 13.615], [-1.939, 5.558, 13.615], [-3.862, 2.227, 13.615], [0.013, 6.652, 14.954], [-3.833, -0.01, 14.953], [-1.91, 3.321, 14.953], [-1.934, 1.113, 16.237], [-0.011, 4.445, 16.237], [-3.858, 4.444, 16.237], [-1.955, 3.339, 19.542], [-3.878, 0.007, 19.542], [-5.801, 3.337, 19.541], [-3.86, 4.439, 20.876], [-0.017, 4.439, 20.876], [-1.939, 1.109, 20.877], [-5.796, -1.109, 22.175], [-1.947, 5.557, 22.178], [-3.874, 2.226, 22.177]]}}, {"contact_face": "(01-12)", "contact_strains_percent": [6.3, 2.9], "area_angstrom2": 51.3, "formula": "C8Si64Y20", "electron_barrier_eV": 0.26, "hole_barrier_eV": 0.86, "interface_energy_J_per_m2": -0.55, "k_mesh": [4, 4, 1], "largest_force_eV_per_angstrom": 0.054, "relaxation_settled": true, "thickest_mixed_layer_angstrom": 0.0, "contact_atoms": 28, "contact_atoms_over_3.6_angstrom_from_the_semiconductors": 20, "structure_from_the_learned_potential": {"lattice_angstrom": [[7.693, 0.0, 0.0], [-3.846, 6.662, 0.0], [-0.467, -1.963, 38.641]], "species": ["Y", "Y", "Y", "Y", "C", "C", "Y", "Y", "Y", "Y", "Si", "Si", "Si", "Si", "Si", "Si", "Si", "Si", "Si", "Si", "Si", "Si", "Si", "Si", "Si", "Si", "Si", "Si", "Si", "Si", "Si", "Si", "Si", "Si", "Si", "Si", "Si", "Si", "Si", "Si", "Si", "Si", "Si", "Si", "Si", "Si", "Si", "Si", "Si", "Si", "Si", "Si", "Si", "Si", "Si", "Si", "Si", "Si", "Si", "Si", "Si", "Si", "Si", "Si", "Si", "Si", "Si", "Si", "Si", "Si", "Si", "Si", "Si", "Si", "Y", "Y", "Y", "Y", "C", "C", "Y", "Y", "Y", "Y", "C", "C", "Y", "Y", "Y", "Y", "C", "C"], "cartesian_positions_angstrom": [[0.307, 2.046, -16.493], [2.23, 5.378, -16.493], [-2.018, 5.61, -16.354], [3.752, 2.279, -16.354], [1.98, 1.083, -14.973], [3.903, 4.415, -14.973], [-3.724, 6.596, -13.616], [2.045, 3.265, -13.616], [3.739, 0.071, -13.597], [5.662, 3.402, -13.597], [1.935, 5.555, -11.517], [0.012, 2.224, -11.517], [3.863, 2.221, -11.464], [-1.906, 5.552, -11.464], [1.928, 3.339, -10.594], [3.851, 6.67, -10.594], [0.024, 6.659, -10.576], [-1.899, 3.328, -10.576], [3.851, 6.664, -8.246], [1.928, 3.333, -8.246], [0.008, 6.663, -8.233], [-1.915, 3.332, -8.233], [3.851, 4.442, -7.468], [1.928, 1.111, -7.467], [5.777, 1.11, -7.462], [0.008, 4.441, -7.462], [1.923, 1.11, -5.104], [0.0, 4.442, -5.104], [5.77, 1.11, -5.104], [3.846, 4.442, -5.104], [3.846, 2.221, -4.318], [1.923, 5.552, -4.318], [0.0, 2.221, -4.318], [-1.923, 5.552, -4.318], [3.846, 2.221, -1.963], [1.923, 5.552, -1.963], [0.0, 2.221, -1.963], [-1.923, 5.552, -1.963], [-1.923, 3.331, -1.178], [-3.846, 6.662, -1.178], [1.923, 3.331, -1.178], [0.0, 6.662, -1.178], [-1.923, 3.331, 1.178], [-3.846, 6.662, 1.178], [1.923, 3.331, 1.178], [0.0, 6.662, 1.178], [0.0, 4.442, 1.963], [1.923, 1.11, 1.963], [3.846, 4.442, 1.963], [5.77, 1.11, 1.963], [0.0, 4.442, 4.318], [1.923, 1.11, 4.318], [3.846, 4.442, 4.318], [5.77, 1.11, 4.318], [1.923, 5.552, 5.104], [3.846, 2.221, 5.104], [-1.923, 5.552, 5.104], [0.0, 2.221, 5.104], [3.842, 2.219, 7.46], [-1.928, 5.55, 7.46], [1.921, 5.548, 7.465], [-0.002, 2.217, 7.465], [-1.929, 3.328, 8.232], [-0.005, 6.661, 8.232], [1.921, 3.327, 8.245], [-3.849, 6.658, 8.244], [3.821, 0.004, 10.576], [5.744, 3.335, 10.575], [1.918, 3.324, 10.592], [-3.851, 6.655, 10.592], [-0.018, 4.44, 11.457], [5.751, 1.109, 11.456], [1.909, 1.107, 11.509], [3.832, 4.438, 11.509], [0.098, 6.591, 13.597], [-1.825, 3.259, 13.597], [1.792, 3.389, 13.619], [7.562, 0.058, 13.619], [-0.061, 2.242, 14.969], [1.862, 5.573, 14.969], [5.854, 1.048, 16.352], [0.085, 4.379, 16.352], [1.608, 1.278, 16.493], [3.531, 4.609, 16.493], [1.745, 3.422, 17.876], [7.515, 0.091, 17.876], [-0.041, 2.232, 19.256], [1.882, 5.563, 19.256], [-2.358, 5.792, 19.384], [3.411, 2.461, 19.384], [3.554, 4.603, 20.761], [1.63, 1.272, 20.761]]}, "structure_relaxed_in_r2scan": {"lattice_angstrom": [[7.693, 0.0, 0.0], [-3.846, 6.662, 0.0], [-0.37, -2.022, 38.645]], "species": ["Y", "Y", "Y", "Y", "C", "C", "Y", "Y", "Y", "Y", "Si", "Si", "Si", "Si", "Si", "Si", "Si", "Si", "Si", "Si", "Si", "Si", "Si", "Si", "Si", "Si", "Si", "Si", "Si", "Si", "Si", "Si", "Si", "Si", "Si", "Si", "Si", "Si", "Si", "Si", "Si", "Si", "Si", "Si", "Si", "Si", "Si", "Si", "Si", "Si", "Si", "Si", "Si", "Si", "Si", "Si", "Si", "Si", "Si", "Si", "Si", "Si", "Si", "Si", "Si", "Si", "Si", "Si", "Si", "Si", "Si", "Si", "Si", "Si", "Y", "Y", "Y", "Y", "C", "C", "Y", "Y", "Y", "Y", "C", "C", "Y", "Y", "Y", "Y", "C", "C"], "cartesian_positions_angstrom": [[0.268, 2.068, -16.501], [2.192, 5.399, -16.501], [-2.022, 5.613, -16.381], [3.747, 2.282, -16.381], [2.003, 1.068, -14.96], [3.927, 4.399, -14.96], [-3.718, 6.591, -13.61], [2.052, 3.26, -13.611], [3.745, 0.063, -13.606], [5.668, 3.394, -13.606], [1.944, 5.544, -11.518], [0.021, 2.213, -11.518], [3.878, 2.207, -11.461], [-1.892, 5.538, -11.461], [1.925, 3.334, -10.588], [3.848, 6.665, -10.588], [0.031, 6.649, -10.583], [-1.892, 3.318, -10.583], [3.856, 6.659, -8.242], [1.932, 3.328, -8.242], [0.009, 6.66, -8.239], [-1.915, 3.329, -8.239], [3.852, 4.441, -7.464], [1.929, 1.109, -7.464], [5.777, 1.109, -7.462], [0.007, 4.44, -7.462], [1.923, 1.11, -5.104], [0.0, 4.442, -5.104], [5.77, 1.11, -5.104], [3.846, 4.442, -5.104], [3.846, 2.221, -4.318], [1.923, 5.552, -4.318], [0.0, 2.221, -4.318], [-1.923, 5.552, -4.318], [3.846, 2.221, -1.963], [1.923, 5.552, -1.963], [0.0, 2.221, -1.963], [-1.923, 5.552, -1.963], [-1.923, 3.331, -1.178], [-3.846, 6.662, -1.178], [1.923, 3.331, -1.178], [0.0, 6.662, -1.178], [-1.923, 3.331, 1.178], [-3.846, 6.662, 1.178], [1.923, 3.331, 1.178], [0.0, 6.662, 1.178], [0.0, 4.442, 1.963], [1.923, 1.11, 1.963], [3.846, 4.442, 1.963], [5.77, 1.11, 1.963], [0.0, 4.442, 4.318], [1.923, 1.11, 4.318], [3.846, 4.442, 4.318], [5.77, 1.11, 4.318], [1.923, 5.552, 5.104], [3.846, 2.221, 5.104], [-1.923, 5.552, 5.104], [0.0, 2.221, 5.104], [3.836, 2.222, 7.462], [-1.933, 5.553, 7.462], [1.915, 5.552, 7.463], [-0.008, 2.221, 7.463], [-1.935, 3.333, 8.239], [-0.012, 6.664, 8.239], [1.911, 3.333, 8.243], [-3.859, 6.664, 8.243], [3.807, 0.014, 10.583], [5.73, 3.345, 10.583], [1.914, 3.328, 10.588], [-3.856, 6.659, 10.588], [-0.04, 4.455, 11.46], [5.73, 1.124, 11.46], [1.894, 1.118, 11.519], [3.817, 4.45, 11.519], [0.086, 6.602, 13.604], [-1.837, 3.271, 13.604], [1.78, 3.404, 13.613], [7.549, 0.072, 13.613], [-0.097, 2.267, 14.959], [1.826, 5.598, 14.958], [5.842, 1.058, 16.378], [0.072, 4.389, 16.378], [1.625, 1.271, 16.509], [3.549, 4.602, 16.509], [1.763, 3.413, 17.878], [7.532, 0.082, 17.878], [-0.021, 2.221, 19.262], [1.902, 5.552, 19.262], [-2.315, 5.767, 19.387], [3.454, 2.436, 19.387], [3.596, 4.575, 20.77], [1.673, 1.244, 20.77]]}}, {"contact_face": "(0001)", "contact_strains_percent": [6.3, 6.3], "area_angstrom2": 38.4, "formula": "C9Si48Y18", "electron_barrier_eV": 0.54, "hole_barrier_eV": 0.58, "interface_energy_J_per_m2": -0.88, "k_mesh": [6, 6, 1], "largest_force_eV_per_angstrom": 0.09, "relaxation_settled": true, "thickest_mixed_layer_angstrom": 0.0, "contact_atoms": 27, "contact_atoms_over_3.6_angstrom_from_the_semiconductors": 21, "structure_from_the_learned_potential": {"lattice_angstrom": [[0.0, 6.662, 0.0], [-5.77, -3.331, 0.0], [-0.054, 2.196, 42.192]], "species": ["Y", "Y", "Y", "C", "C", "C", "Y", "Y", "Y", "Si", "Si", "Si", "Si", "Si", "Si", "Si", "Si", "Si", "Si", "Si", "Si", "Si", "Si", "Si", "Si", "Si", "Si", "Si", "Si", "Si", "Si", "Si", "Si", "Si", "Si", "Si", "Si", "Si", "Si", "Si", "Si", "Si", "Si", "Si", "Si", "Si", "Si", "Si", "Si", "Si", "Si", "Si", "Si", "Si", "Si", "Si", "Si", "Y", "Y", "Y", "C", "C", "C", "Y", "Y", "Y", "Y", "Y", "Y", "C", "C", "C", "Y", "Y", "Y"], "cartesian_positions_angstrom": [[-3.843, 2.22, -16.262], [-1.92, 5.551, -16.262], [-5.766, -1.112, -16.262], [-5.768, 1.11, -15.068], [-1.922, 1.11, -15.067], [-3.845, 4.441, -15.067], [-5.767, 3.327, -13.668], [-3.844, -0.004, -13.668], [-1.92, 3.327, -13.668], [-5.758, -1.11, -11.486], [-1.911, 5.552, -11.486], [-3.835, 2.221, -11.486], [-1.91, 3.332, -10.592], [-3.834, 0.001, -10.592], [-5.757, 3.332, -10.592], [-1.917, 3.332, -8.245], [-3.84, 0.0, -8.245], [-5.764, 3.332, -8.244], [-1.917, 1.11, -7.464], [-5.764, 1.11, -7.464], [-3.841, 4.441, -7.464], [-1.923, 1.11, -5.104], [-3.846, -2.221, -5.104], [0.0, 4.442, -5.104], [0.0, 2.221, -4.318], [-1.923, -1.11, -4.318], [-3.846, 2.221, -4.318], [0.0, 2.221, -1.963], [-1.923, -1.11, -1.963], [-3.846, 2.221, -1.963], [-3.846, 0.0, -1.178], [0.0, 6.662, -1.178], [-1.923, 3.331, -1.178], [-3.846, 0.0, 1.178], [0.0, 6.662, 1.178], [-1.923, 3.331, 1.178], [-1.923, 1.11, 1.963], [-3.846, -2.221, 1.963], [0.0, 4.442, 1.963], [-1.923, 1.11, 4.318], [-3.846, -2.221, 4.318], [0.0, 4.442, 4.318], [0.0, 2.221, 5.104], [-1.923, -1.11, 5.104], [-3.846, 2.221, 5.104], [-3.851, 2.218, 7.463], [-1.928, 5.55, 7.463], [-5.775, -1.113, 7.463], [-3.852, -0.002, 8.242], [-5.775, 3.329, 8.242], [-1.929, 3.328, 8.242], [-3.862, -0.0, 10.591], [-0.015, -0.0, 10.591], [-1.938, 3.331, 10.591], [-3.862, -2.223, 11.481], [-1.939, 1.108, 11.481], [-0.016, 4.439, 11.481], [-3.86, -0.012, 13.668], [-0.013, 6.65, 13.668], [-1.936, 3.319, 13.668], [-0.016, 2.216, 15.069], [-1.939, -1.116, 15.069], [-3.862, 2.216, 15.069], [-0.014, 4.431, 16.263], [-3.86, 4.431, 16.263], [-1.937, 1.1, 16.263], [-0.04, 2.205, 19.81], [-3.886, 2.205, 19.81], [-1.963, 5.536, 19.81], [-1.967, 1.097, 21.102], [-0.044, 4.428, 21.102], [-3.89, 4.428, 21.102], [-3.885, -0.017, 22.39], [-1.962, 3.314, 22.39], [-0.039, 6.645, 22.39]]}, "structure_relaxed_in_r2scan": {"lattice_angstrom": [[0.0, 6.662, 0.0], [-5.77, -3.331, 0.0], [0.002, 2.181, 41.962]], "species": ["Y", "Y", "Y", "C", "C", "C", "Y", "Y", "Y", "Si", "Si", "Si", "Si", "Si", "Si", "Si", "Si", "Si", "Si", "Si", "Si", "Si", "Si", "Si", "Si", "Si", "Si", "Si", "Si", "Si", "Si", "Si", "Si", "Si", "Si", "Si", "Si", "Si", "Si", "Si", "Si", "Si", "Si", "Si", "Si", "Si", "Si", "Si", "Si", "Si", "Si", "Si", "Si", "Si", "Si", "Si", "Si", "Y", "Y", "Y", "C", "C", "C", "Y", "Y", "Y", "Y", "Y", "Y", "C", "C", "C", "Y", "Y", "Y"], "cartesian_positions_angstrom": [[-3.847, 2.226, -16.317], [-1.924, 5.557, -16.317], [-5.77, -1.105, -16.317], [-5.747, 1.104, -15.052], [-1.901, 1.104, -15.052], [-3.824, 4.435, -15.052], [-5.764, 3.334, -13.707], [-3.841, 0.002, -13.707], [-1.918, 3.334, -13.707], [-5.764, -1.11, -11.488], [-1.918, 5.552, -11.488], [-3.841, 2.221, -11.488], [-1.91, 3.327, -10.586], [-3.834, -0.004, -10.586], [-5.757, 3.327, -10.586], [-1.918, 3.33, -8.24], [-3.841, -0.0, -8.24], [-5.763, 3.331, -8.24], [-1.913, 1.106, -7.462], [-5.76, 1.107, -7.462], [-3.836, 4.438, -7.462], [-1.923, 1.11, -5.104], [-3.846, -2.221, -5.104], [0.0, 4.442, -5.104], [0.0, 2.221, -4.318], [-1.923, -1.11, -4.318], [-3.846, 2.221, -4.318], [0.0, 2.221, -1.963], [-1.923, -1.11, -1.963], [-3.846, 2.221, -1.963], [-3.846, 0.0, -1.178], [0.0, 6.662, -1.178], [-1.923, 3.331, -1.178], [-3.846, 0.0, 1.178], [0.0, 6.662, 1.178], [-1.923, 3.331, 1.178], [-1.923, 1.11, 1.963], [-3.846, -2.221, 1.963], [0.0, 4.442, 1.963], [-1.923, 1.11, 4.318], [-3.846, -2.221, 4.318], [0.0, 4.442, 4.318], [0.0, 2.221, 5.104], [-1.923, -1.11, 5.104], [-3.846, 2.221, 5.104], [-3.856, 2.224, 7.464], [-1.934, 5.554, 7.464], [-5.78, -1.108, 7.464], [-3.853, -0.0, 8.246], [-5.776, 3.33, 8.246], [-1.929, 3.33, 8.246], [-3.861, 0.0, 10.594], [-0.015, 0.0, 10.594], [-1.938, 3.331, 10.594], [-3.854, -2.225, 11.499], [-1.931, 1.106, 11.499], [-0.008, 4.438, 11.499], [-3.858, -0.003, 13.73], [-0.012, 6.659, 13.73], [-1.935, 3.328, 13.73], [-0.03, 2.228, 15.076], [-1.954, -1.103, 15.076], [-3.877, 2.228, 15.076], [-0.01, 4.435, 16.352], [-3.856, 4.435, 16.352], [-1.933, 1.104, 16.352], [-0.022, 2.204, 19.73], [-3.869, 2.204, 19.73], [-1.946, 5.535, 19.73], [-1.949, 1.095, 21.042], [-0.025, 4.426, 21.042], [-3.872, 4.426, 21.042], [-3.871, -0.017, 22.342], [-1.948, 3.314, 22.342], [-0.025, 6.645, 22.342]]}}, {"contact_face": "(01-12)", "contact_strains_percent": [6.3, 2.9], "area_angstrom2": 51.3, "formula": "C8Si64Y20", "electron_barrier_eV": 0.07, "hole_barrier_eV": 1.05, "interface_energy_J_per_m2": -0.35, "k_mesh": [4, 4, 1], "largest_force_eV_per_angstrom": 0.05, "relaxation_settled": true, "thickest_mixed_layer_angstrom": 0.0, "contact_atoms": 28, "contact_atoms_over_3.6_angstrom_from_the_semiconductors": 20, "structure_from_the_learned_potential": {"lattice_angstrom": [[7.693, 0.0, 0.0], [-3.846, 6.662, 0.0], [-3.872, 0.616, 38.234]], "species": ["Y", "Y", "Y", "Y", "C", "C", "Y", "Y", "Y", "Y", "Si", "Si", "Si", "Si", "Si", "Si", "Si", "Si", "Si", "Si", "Si", "Si", "Si", "Si", "Si", "Si", "Si", "Si", "Si", "Si", "Si", "Si", "Si", "Si", "Si", "Si", "Si", "Si", "Si", "Si", "Si", "Si", "Si", "Si", "Si", "Si", "Si", "Si", "Si", "Si", "Si", "Si", "Si", "Si", "Si", "Si", "Si", "Si", "Si", "Si", "Si", "Si", "Si", "Si", "Si", "Si", "Si", "Si", "Si", "Si", "Si", "Si", "Si", "Si", "Y", "Y", "Y", "Y", "C", "C", "Y", "Y", "Y", "Y", "C", "C", "Y", "Y", "Y", "Y", "C", "C"], "cartesian_positions_angstrom": [[1.932, 5.167, -16.293], [-1.915, 5.167, -16.293], [0.009, 2.294, -16.138], [3.855, 2.294, -16.138], [5.777, 3.248, -14.752], [1.93, 3.248, -14.752], [0.006, 4.298, -13.433], [3.852, 4.298, -13.433], [5.782, 1.246, -13.377], [1.936, 1.246, -13.377], [-1.911, 5.559, -11.421], [1.935, 5.559, -11.421], [0.015, 2.214, -11.337], [3.861, 2.214, -11.337], [0.013, 6.644, -10.582], [3.86, 6.644, -10.582], [1.939, 3.355, -10.579], [-1.907, 3.355, -10.579], [0.007, 6.662, -8.227], [3.853, 6.661, -8.227], [5.777, 3.333, -8.222], [1.931, 3.334, -8.221], [1.929, 1.109, -7.465], [5.777, 1.109, -7.465], [0.007, 4.442, -7.462], [3.854, 4.443, -7.461], [1.923, 1.11, -5.104], [0.0, 4.442, -5.104], [5.77, 1.11, -5.104], [3.846, 4.442, -5.104], [3.846, 2.221, -4.318], [1.923, 5.552, -4.318], [0.0, 2.221, -4.318], [-1.923, 5.552, -4.318], [3.846, 2.221, -1.963], [1.923, 5.552, -1.963], [0.0, 2.221, -1.963], [-1.923, 5.552, -1.963], [-1.923, 3.331, -1.178], [-3.846, 6.662, -1.178], [1.923, 3.331, -1.178], [0.0, 6.662, -1.178], [-1.923, 3.331, 1.178], [-3.846, 6.662, 1.178], [1.923, 3.331, 1.178], [0.0, 6.662, 1.178], [0.0, 4.442, 1.963], [1.923, 1.11, 1.963], [3.846, 4.442, 1.963], [5.77, 1.11, 1.963], [0.0, 4.442, 4.318], [1.923, 1.11, 4.318], [3.846, 4.442, 4.318], [5.77, 1.11, 4.318], [1.923, 5.552, 5.104], [3.846, 2.221, 5.104], [-1.923, 5.552, 5.104], [0.0, 2.221, 5.104], [-1.929, 5.547, 7.459], [1.918, 5.547, 7.459], [-0.006, 2.218, 7.463], [3.841, 2.218, 7.464], [-3.852, 6.656, 8.222], [-0.007, 6.657, 8.222], [1.917, 3.328, 8.227], [-1.93, 3.328, 8.227], [3.834, 6.637, 10.58], [1.91, 3.35, 10.582], [-0.012, 6.637, 10.581], [-1.936, 3.35, 10.582], [5.756, 1.117, 11.337], [1.91, 1.116, 11.337], [-0.015, 4.43, 11.421], [3.832, 4.43, 11.421], [3.832, 2.079, 13.392], [-0.014, 2.079, 13.392], [1.902, 5.687, 13.436], [-1.944, 5.687, 13.436], [3.827, 0.068, 14.753], [-0.02, 0.068, 14.753], [5.755, 1.025, 16.143], [1.908, 1.025, 16.143], [3.828, 4.81, 16.294], [-0.018, 4.81, 16.294], [-1.943, 5.775, 17.672], [1.903, 5.775, 17.672], [3.831, 6.733, 19.045], [-0.016, 6.733, 19.045], [1.905, 3.858, 19.19], [-1.942, 3.858, 19.19], [-0.019, 4.816, 20.563], [3.827, 4.816, 20.563]]}, "structure_relaxed_in_r2scan": {"lattice_angstrom": [[7.693, 0.0, 0.0], [-3.846, 6.662, 0.0], [-3.853, 0.472, 38.284]], "species": ["Y", "Y", "Y", "Y", "C", "C", "Y", "Y", "Y", "Y", "Si", "Si", "Si", "Si", "Si", "Si", "Si", "Si", "Si", "Si", "Si", "Si", "Si", "Si", "Si", "Si", "Si", "Si", "Si", "Si", "Si", "Si", "Si", "Si", "Si", "Si", "Si", "Si", "Si", "Si", "Si", "Si", "Si", "Si", "Si", "Si", "Si", "Si", "Si", "Si", "Si", "Si", "Si", "Si", "Si", "Si", "Si", "Si", "Si", "Si", "Si", "Si", "Si", "Si", "Si", "Si", "Si", "Si", "Si", "Si", "Si", "Si", "Si", "Si", "Y", "Y", "Y", "Y", "C", "C", "Y", "Y", "Y", "Y", "C", "C", "Y", "Y", "Y", "Y", "C", "C"], "cartesian_positions_angstrom": [[1.922, 5.225, -16.307], [-1.924, 5.225, -16.307], [0.009, 2.322, -16.179], [3.855, 2.322, -16.179], [5.774, 3.232, -14.758], [1.928, 3.232, -14.758], [0.005, 4.26, -13.426], [3.851, 4.26, -13.426], [5.784, 1.225, -13.394], [1.938, 1.225, -13.393], [-1.906, 5.543, -11.438], [1.941, 5.543, -11.438], [0.016, 2.173, -11.336], [3.862, 2.173, -11.336], [0.001, 6.614, -10.579], [3.847, 6.614, -10.579], [1.928, 3.337, -10.603], [-1.918, 3.337, -10.603], [0.003, 6.653, -8.229], [3.849, 6.653, -8.229], [5.772, 3.326, -8.237], [1.925, 3.326, -8.237], [1.923, 1.106, -7.463], [5.77, 1.106, -7.463], [-0.0, 4.436, -7.461], [3.846, 4.436, -7.461], [1.923, 1.11, -5.104], [0.0, 4.442, -5.104], [5.77, 1.11, -5.104], [3.846, 4.442, -5.104], [3.846, 2.221, -4.318], [1.923, 5.552, -4.318], [0.0, 2.221, -4.318], [-1.923, 5.552, -4.318], [3.846, 2.221, -1.963], [1.923, 5.552, -1.963], [0.0, 2.221, -1.963], [-1.923, 5.552, -1.963], [-1.923, 3.331, -1.178], [-3.846, 6.662, -1.178], [1.923, 3.331, -1.178], [0.0, 6.662, -1.178], [-1.923, 3.331, 1.178], [-3.846, 6.662, 1.178], [1.923, 3.331, 1.178], [0.0, 6.662, 1.178], [0.0, 4.442, 1.963], [1.923, 1.11, 1.963], [3.846, 4.442, 1.963], [5.77, 1.11, 1.963], [0.0, 4.442, 4.318], [1.923, 1.11, 4.318], [3.846, 4.442, 4.318], [5.77, 1.11, 4.318], [1.923, 5.552, 5.104], [3.846, 2.221, 5.104], [-1.923, 5.552, 5.104], [0.0, 2.221, 5.104], [-1.925, 5.555, 7.46], [1.921, 5.555, 7.46], [-0.003, 2.223, 7.462], [3.844, 2.222, 7.463], [-3.851, 6.665, 8.234], [-0.005, 6.665, 8.234], [1.918, 3.338, 8.226], [-1.929, 3.338, 8.226], [3.834, 6.654, 10.599], [1.914, 3.379, 10.576], [-0.013, 6.654, 10.6], [-1.932, 3.379, 10.577], [5.746, 1.156, 11.331], [1.899, 1.156, 11.331], [-0.026, 4.449, 11.436], [3.82, 4.449, 11.435], [3.821, 2.107, 13.384], [-0.026, 2.107, 13.384], [1.906, 5.736, 13.422], [-1.941, 5.736, 13.422], [3.83, 0.105, 14.75], [-0.016, 0.105, 14.75], [5.747, 1.025, 16.168], [1.9, 1.025, 16.168], [3.833, 4.785, 16.304], [-0.014, 4.785, 16.304], [-1.934, 5.739, 17.682], [1.912, 5.739, 17.682], [3.83, 6.692, 19.064], [-0.016, 6.692, 19.064], [1.916, 3.808, 19.21], [-1.93, 3.808, 19.21], [-0.012, 4.757, 20.592], [3.834, 4.757, 20.592]]}}], "notes_on_the_results": {"notes": ["at electron barriers under 0.11 eV the Fermi level is inside r²SCAN's own conduction band, whose electrons may hold the barrier up", "in 1 of its 4 cells the two crystals have mixed, so the interface isn't abrupt: the barrier there is that of the mixed layer found, and not of the contact's own crystal and face, and the interface energy includes the heat of that reaction, as far as this thin cell and short search let it go", "the search could add or remove atoms at the chemical potentials given, as if from a reservoir, and the interface energy includes what that gained; had the two crystals been their only source, with pure elements left over, the same cells would give −0.56 J/m², or less if those elements reacted in turn"]}, "run_times": ["structure search with the learned potential PET-MAD, 7 runs (75 to 181 atoms): 251 to 841 s each on 16 vCPUs (AMD EPYC, Intel Xeon).", "r²SCAN relaxation in our DFT code, 4 runs (75 to 92 atoms): 31 to 98 s each on 16 vCPUs (AMD EPYC, Intel Xeon).", "r²SCAN single point in our DFT code (76 atoms): 291 s on 16 vCPUs (Intel Xeon).", "r²SCAN single point in our DFT code, 3 runs (75 to 92 atoms): 59 to 137 s each on 16 vCPUs (AMD EPYC, Intel Xeon)."]}